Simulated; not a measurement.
{"property": "XPS core-level shifts at a defect", "host": "monoclinic HfO₂", "formula": "HfO2", "space_group": "P2_1/c", "defect": "Ba on a site of Hf next to F on a site of O", "symbol": "Ba_Hf–F_O(-3)", "charge": -3, "series": ["Core-level shifts of Ba in monoclinic HfO₂", "Core-level shifts of F in monoclinic HfO₂", "Core-level shifts of the host's atoms around a guest on a site of Hf next to F on a site of O in monoclinic HfO₂"], "method": "Every value is calculated by DFT, and not measured, in the plane-wave PAW program VASP 6.6.1. The cell has 144 sites, on a lattice from r²SCAN in our DFT code, with one mean-value k-point, a cutoff of 410 eV and the PAW files Ba_sv, F, Hf_sv_GW and O. The start is the lowest state of this charge in an earlier search of many sites, shapes and spins, in r²SCAN and HSE06. Its relaxation is in the meta-GGA r²SCAN, as a closed shell. That state's bonds, charges and core levels are used to choose at most three atoms, within 5.5 Å of the defect. On that structure, r²SCAN, the screened hybrid HSE06 and the GGA PBEsol give each one's binding energy as the difference of two total energies (ΔSCF), without and with a whole core hole. Its electron leaves the cell, the valence electrons relax, and the atoms and the other core electrons are held. The hole has no spin, and there is no spin–orbit coupling. Such an energy holds a constant of the PAW file, so only its shift is given, from a reference in the same supercell. Our own code aligns each cell with the perfect one by its far atoms' core levels, and takes out the potential of a charged defect's images, as Kumagai and Oba's point charges (Phys. Rev. B 89, 195205) in the crystal's calculated static permittivity. Bader charges are from critic2, with the smooth valence density summed in the whole density's basins, so they can differ from all-electron ones. The warm-ups start from neutral atoms' density, which in a charged cell draws a harmless warning from VASP's mixer (BRMIX).", "definitions": "A positive shift is to a higher binding energy. It's that between two peaks of one sample, with one Fermi level, in the limit of few defects. A defect that moves the Fermi level also moves all the peaks together, which isn't counted. A charged defect's own potential is counted, with no screening by free carriers or by a nearby defect of the other sign. The initial-state part is from the Kohn–Sham core level in the ground state, and the screening part is the rest, which is negative where the electrons screen the hole better than at the reference. The final state is the one that an SCF with a closed shell reached, and there are no satellites, widths or intensities. Few atoms lie beside a dilute defect, so a shift doesn't show that its peak could be seen. A small v is a vacancy.", "lab_check": "This method missed its lab check, whose mark was a mean miss of 25%. On 36 shifts of a host's atom with one or two known bonds changed, r²SCAN's mean miss was 0.63 eV, or 56% of the measured shifts' mean size (59% in HSE06 and 52% in PBEsol). Of the 34 that were measured at 0.3 eV or more, it gave 33 the right sign and 1 almost no shift, but it gave the smaller shift of Si–H in silicon the wrong sign. All are lines of O, C, Si, Ge or As, so no metal's line was checked, and none was measured at a lone defect in a bulk crystal. They are of the same bond at a surface, at an interface or in a film, where its strain, screening and charge differ. Our shift was too large in 13 of the 14 where our defect was charged (mostly O–H), and too small in 15 of the 22 where it was neutral. On 6 shifts between two forms of a guest, mostly in heavily doped or implanted samples, r²SCAN's mean miss was 2.55 eV (89%), with every sign right. Most of that miss is from two shifts in SiO₂ between forms of opposite charge, which it made about 2.5 times too large.", "known_error": "In our tests in r²SCAN, a cell about twice as large moved 35 shifts at 16 charged defects by a mean 0.02 eV (1.5% of their mean size) and at most 0.08, and 12 shifts at 6 neutral ones by a mean 0.04 eV (6%) and at most 0.15, at a deep defect in silicon. A cutoff of 600 eV with harder PAW files for the light elements moved 20 shifts by a mean 0.01 eV (0.7%). Like atoms' core levels in the perfect cells differ by up to 0.04 eV, and mostly by under 0.01, so a shift of under 0.1 eV means little. Searching 61 defects again, with three times the random moves, found a lower state at 7 of their 183 stable charges (4%).", "notes": ["In our tests on a few gas molecules, this PAW file for Hf, with its frozen core, made Hf 4f shifts from the HfO₂ molecule's line about 0.3 eV (19%) larger than all-electron ΔSCF's in PySCF."], "lines": [{"line": "Ba 3d", "atom": "Ba1", "which": "the defect's own Ba", "neighbours_in_r²SCAN": "8 O at 2.37 to 3.33 Å and 1 F at 2.51 Å", "Bader_charge_in_r²SCAN_e": 1.49, "against": "the line of Ba_Hf(-2) in the same crystal", "shift_eV": {"r²SCAN": 0.1, "HSE06": 0.06, "PBEsol": 0.1}, "agreement_between_methods": "The three methods agree that it's within 0.1 eV of zero. They span 0.04 eV.", "parts_in_r²SCAN_eV": {"initial_state": 0.44, "screening": -0.34}, "alignment_and_images_included_in_r²SCAN_eV": -0.15, "reference_sites_in_r²SCAN": [{"neighbours": "7 O at 2.36 to 2.61 Å", "Bader_charge_e": 1.56}]}, {"line": "F 1s", "atom": "F2", "which": "the defect's own F", "neighbours_in_r²SCAN": "2 Hf at 2.04 to 2.28 Å, 3 O at 2.26 to 2.58 Å and 1 Ba at 2.51 Å", "Bader_charge_in_r²SCAN_e": -0.81, "against": "the line of F_O(+1) in the same crystal", "shift_eV": {"r²SCAN": -1.93, "HSE06": -2.01, "PBEsol": -1.77}, "agreement_between_methods": "The three methods agree on the sign. They span 0.24 eV, or 13% of their mean size.", "parts_in_r²SCAN_eV": {"initial_state": -1.64, "screening": -0.29}, "alignment_and_images_included_in_r²SCAN_eV": -0.72, "reference_sites_in_r²SCAN": [{"neighbours": "3 Hf at 2.15 to 2.28 Å and 6 O at 2.48 to 2.77 Å", "Bader_charge_e": -0.79}]}, {"line": "Hf 4f", "atom": "Hf3", "which": "the Hf whose bonds the defect changes most, or one of several such, which is on or near a site of its own, 2.0 Å from the nearest part of the defect", "neighbours_in_r²SCAN": "1 F at 2.04 Å and 6 O at 2.11 to 2.32 Å", "Bader_charge_in_r²SCAN_e": 2.14, "against": "the line of Hf in the perfect crystal", "shift_eV": {"r²SCAN": -1.64, "HSE06": -1.79, "PBEsol": -1.37}, "agreement_between_methods": "The three methods agree on the sign. They span 0.42 eV, or 26% of their mean size.", "parts_in_r²SCAN_eV": {"initial_state": -0.81, "screening": -0.83}, "alignment_and_images_included_in_r²SCAN_eV": -0.52, "reference_sites_in_r²SCAN": [{"neighbours": "7 O at 2.04 to 2.25 Å", "Bader_charge_e": 2.65}]}], "structure_in_r²SCAN": {"shape": "One Ba lies 0.52 Å from a 7-fold site of Hf, with 8 O at 2.37 to 3.33 Å and 1 F at 2.51 Å. One F lies between the sites, with 2 Hf at 2.04 to 2.28 Å, 3 O at 2.26 to 2.58 Å and 1 Ba at 2.51 Å. A 3-fold site of O is empty, 1.65 Å from the Ba and 1.21 Å from the F. Those two atoms are 2.51 Å apart. The empty site of O is of kind 2 of 2, which has 3 Hf at 2.04 to 2.14 Å in the perfect crystal.", "largest_force_eV_per_Å": 0.04, "triplet_above_the_closed_shell_at_this_structure_and_k_point_eV": 0.86, "nearest_and_most_shifted_atoms": {"columns": "atom, x, y and z (Å from the defect's middle), Bader charge (e), and initial-state shift (eV; Ba 3d, F 1s, Hf 4f and O 1s) from its own site in the perfect crystal, or for one of the defect's own atoms from its reference", "rows": ["Ba1 -0.855 0.892 -0.559 +1.49 +0.44", "F2 0.378 -0.946 0.617 -0.81 -1.64", "Hf3 1.739 -1.453 -0.819 +2.14 -0.81", "Hf4 1.270 0.691 1.922 +2.50 -0.52", "O5 -0.067 -0.661 2.813 -1.27 -0.78", "O6 -0.117 3.088 -1.047 -1.28 -1.23", "O7 -2.120 -0.584 -1.984 -1.34 -0.90", "O8 -0.062 -2.615 -1.135 -1.30 -0.66", "O9 -0.380 1.800 1.756 -1.28 -1.02", "O10 2.892 -0.443 0.923 -1.39 -0.52", "O11 -2.471 2.269 -2.127 -1.35 -0.94", "O12 -2.479 -0.581 0.926 -1.33 -0.88", "O13 0.844 -0.815 -2.620 -1.34 -0.23", "O14 -0.506 -3.381 1.561 -1.30 -0.41", "O15 -2.900 2.297 0.734 -1.34 -1.02", "Hf16 -1.653 -1.876 2.315 +2.64 -0.46", "Hf17 3.705 1.091 -0.337 +2.48 -0.81"]}, "references": {"Ba_Hf(-2)": "One Ba lies on a 7-fold site of Hf, with 7 O at 2.36 to 2.61 Å.", "F_O(+1)": "One F lies on a 3-fold site of O, with 3 Hf at 2.15 to 2.28 Å and 6 O at 2.48 to 2.77 Å. The site of O that holds F is of kind 2 of 2, which has 3 Hf at 2.04 to 2.14 Å in the perfect crystal."}, "primitive_cell_Å": ["5.1136 0.0000 -0.0068", "0.0000 5.1816 0.0000", "-0.8647 0.0000 5.2237"], "supercell_matrix": [[-1, 2, -1], [1, 2, 1], [2, -1, -1]], "nearest_image_Å": 12.4}, "run_times": ["r²SCAN relaxation in VASP, with core levels and a triplet's single point, 2 runs (144 atoms): 1,218 to 2,510 s each on 16 vCPUs (AMD EPYC, Intel Xeon).", "r²SCAN relaxation of the perfect cell in VASP, with core levels and Bader charges (144 atoms): 341 s on 16 vCPUs (AMD EPYC).", "r²SCAN relaxation in VASP, with core levels, a triplet's single point and Bader charges (144 atoms): 707 s on 16 vCPUs (AMD EPYC).", "r²SCAN single point in VASP, and its Bader charges in critic2, 4 runs (144 atoms): 274 to 399 s each on 16 vCPUs (AMD EPYC, Intel Xeon).", "r²SCAN single points without a core hole and with each, in VASP, from a semilocal warm-up, 5 runs (144 atoms): 470 to 1,211 s each on 16 vCPUs (AMD EPYC, Intel Xeon).", "HSE06 single point without a core hole, in VASP, from a semilocal warm-up, 4 runs (144 atoms): 1,096 to 2,209 s each on 16 vCPUs (AMD EPYC, Intel Xeon).", "HSE06 single point with a core hole, in VASP, from a semilocal warm-up, 8 runs (144 atoms): 1,254 to 2,184 s each on 16 vCPUs (AMD EPYC, Intel Xeon).", "PBEsol single points without a core hole and with each, in VASP, from a semilocal warm-up, 5 runs (144 atoms): 282 to 801 s each on 16 vCPUs (AMD EPYC, Intel Xeon).", "PBEsol single point without a core hole, in VASP, from a semilocal warm-up (144 atoms): 222 s on 16 vCPUs (AMD EPYC)."]}